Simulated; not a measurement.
{"material": "amorphous SiO₂/largely crystalline HfO₂ with an oxide layer of 75% Na and 25% Tb", "family": "dipole layers between amorphous silica and largely crystalline hafnia", "design": {"dopant": "Na", "codopant": "Tb", "share": 25}, "added_cations_1e14_per_cm2": {"Na": 5.44, "Tb": 1.81}, "method": "Learned potentials made this structure. NEP89 quenched the two films, and PET-MAD relaxed them, and then, with every mass set to 25 u, melted the middle of the stack at 5000 K, held it at 3200 K for 4.5 ps, cooled it to 1400 K in 9 ps and then to 100 K, and relaxed it. r²SCAN in our DFT code at 500 eV (PAW, Γ point, dipole correction) then relaxed it for up to 12 steps, towards 0.12 eV/Å. Atoms tagged 0 stayed where the potentials put them, and those tagged 2 moved as one body. The undoped stacks' and crystalline oxides' values were calculated beforehand in our DFT code, with the same PAW files. A threshold shift is the vacuum step of a blank, which is the same stack with a layer of HfO₂, less this stack's. The learned potential is poor for open 4f shells, so it melted Y in place of Tb, and only the DFT relaxation tells the two apart. There Tb is trivalent, with its 4f electrons held in the core, so their levels are left out of the gap.", "check_against_measurements": "This method missed its check: for six elements, differences between mean shifts were 0.32 V off, where 0.25 was allowed and predicting no change gives 0.44. That supports a large change's direction, and not its size. The other quantities are unchecked. No measured shift was compared for Na. No measured shift was compared for Tb.", "limits": "There is no silicon channel, gate metal or fixed charge, and the layer was put at the interface by hand. The potentials have no explicit long-range electrostatics. PET-MAD's energies favour large dipoles more than r²SCAN's do, so it probably exaggerates differences between layers. The slab's free faces can set its gap. The melt's height is fixed by an assumed volume for each oxide, which the added thickness mostly repeats.", "note": "This is one small glass. Its step scatters from glass to glass by 0.6 to 1.2 V, depending on the layer, so only the mean of many is a prediction. A state's shares are as our DFT code divides it among the atoms, and another division would give other shares.", "caution": "Some of these results are doubtful; see the notes after them.", "zero_of_the_shifts": "The blank only adds HfO₂ to HfO₂, which should shift nothing, yet its vacuum step lies 0.26 ± 0.05 V from that of the stack with no layer, for an unknown cause. So the zero of these shifts is unsure by about that much, and those from the blank were mostly more negative than the measured ones.", "threshold_shift_of_all_cells_V": {"mean": -1.317, "standard_error": 0.083, "cells": 126, "mean_from_the_stack_with_no_layer": -1.059}, "r2SCAN": {"vacuum_step_hafnia_less_silica_eV": 0.863, "slab_gap_eV": 3.187, "highest_filled_state_shares": {"O": 0.95, "Si": 0.0, "Hf": 0.04, "Na": 0.0, "Tb": 0.0}, "lowest_empty_state_shares": {"O": 0.66, "Si": 0.21, "Hf": 0.01, "Na": 0.11, "Tb": 0.01}, "threshold_shift_V": -2.008, "largest_force_left_eV_per_angstrom": 0.384, "dopants": {"Na": {"effective_coordination_number": 4.24, "oxygen_bond_angstrom": 2.382, "share_of_its_oxygens_on_Si": 0.65, "share_of_its_oxygens_on_Hf": 0.35}, "Tb": {"effective_coordination_number": 5.37, "oxygen_bond_angstrom": 2.247, "share_of_its_oxygens_on_Si": 0.0, "share_of_its_oxygens_on_Hf": 1.0}}, "Si_O_Si_bridges": 45, "oxygens_on_one_Si": 6, "O_O_bonds": 0}, "structure_from_the_learned_potentials": {"cell_angstrom": [10.5, 10.5, 28.0], "elements": "O O O O O O O O O Si O O Si Si O Si Si Si O O O O O O O Si O O O O O Si O O O O O O O O O O Si Si Si O Si O O O Si O O O Si Si O O Si Si Si O Si O Si Si O O Si O Si Si O Hf O O Hf Hf Hf O O Hf Hf O O O O Hf O O O O Hf Hf Hf Hf Hf O O O O Hf Hf O O O Hf O Hf O O O Hf Hf O O Hf O O Hf O Hf O O O Hf Hf O O O O O O Hf O O O O O O O O O O O O Na O Na O O Tb O Na Na Tb Na Na", "tags": "01101110110101000101001000100111001000011100110111111101000100000100111121112212122111121122111111222112222212221121222222121221111122122212111111111111111111", "positions_angstrom": [[2.528, 2.356, 7.597], [2.502, 8.156, 10.825], [9.569, 0.094, 10.474], [9.384, 2.866, 5.324], [2.435, 2.807, 12.098], [0.09, 3.981, 11.618], [8.905, 10.148, 12.964], [5.701, 1.542, 7.983], [3.863, 2.377, 9.898], [1.453, 7.516, 9.76], [9.777, 0.232, 5.594], [1.131, 6.076, 10.487], [1.121, 2.605, 8.371], [9.445, 0.817, 11.956], [4.651, 5.591, 5.055], [5.046, 5.304, 8.209], [5.757, 1.38, 6.37], [0.033, 9.832, 9.319], [10.267, 6.33, 7.41], [6.281, 1.71, 10.474], [6.161, 8.542, 7.712], [0.676, 4.146, 8.215], [5.435, 6.491, 12.249], [8.3, 8.687, 6.043], [2.06, 7.514, 8.195], [2.782, 2.344, 5.979], [2.936, 0.352, 11.237], [6.246, 7.569, 5.269], [6.214, 5.723, 7.177], [0.005, 8.259, 9.872], [1.493, 10.219, 9.026], [10.175, 5.446, 11.069], [2.756, 3.814, 5.291], [6.211, 10.37, 5.895], [6.047, 3.177, 12.759], [10.495, 1.789, 7.53], [9.468, 9.701, 8.049], [2.093, 6.323, 5.886], [4.251, 1.66, 5.757], [4.359, 9.311, 9.401], [1.287, 2.194, 9.908], [6.508, 8.185, 10.355], [6.706, 8.83, 6.215], [8.045, 3.649, 5.911], [3.522, 9.423, 10.809], [8.326, 1.974, 11.878], [3.29, 5.213, 5.873], [7.016, 8.47, 12.907], [0.287, 1.481, 12.51], [4.802, 6.642, 9.103], [2.623, 1.867, 10.776], [5.608, 4.026, 9.066], [4.602, 9.029, 11.967], [9.296, 6.255, 12.102], [1.117, 7.121, 6.924], [6.701, 1.927, 12.104], [1.428, 1.684, 5.33], [7.371, 4.934, 5.083], [9.78, 4.975, 8.176], [0.88, 3.004, 12.629], [6.162, 5.963, 5.572], [6.855, 2.518, 5.934], [9.676, 9.382, 6.478], [8.59, 4.231, 7.351], [10.389, 1.69, 5.898], [5.444, 8.142, 9.096], [3.717, 4.89, 7.404], [0.492, 8.458, 6.233], [5.827, 7.962, 11.901], [9.269, 5.235, 9.684], [5.349, 2.432, 9.34], [7.414, 9.896, 13.653], [3.616, 9.147, 22.945], [3.805, 4.385, 17.496], [0.186, 2.706, 18.472], [3.631, 5.549, 19.275], [1.867, 2.746, 22.515], [1.868, 7.995, 22.513], [1.726, 5.003, 15.205], [7.119, 6.706, 22.882], [7.487, 2.897, 18.702], [3.616, 5.331, 21.414], [5.367, 7.994, 22.514], [1.712, 0.359, 17.268], [0.284, 6.456, 15.143], [8.823, 8.325, 17.221], [7.123, 5.59, 19.302], [0.121, 0.081, 21.414], [1.771, 8.126, 17.044], [5.536, 8.354, 17.12], [0.115, 3.897, 22.938], [5.366, 9.461, 21.125], [1.804, 1.596, 18.831], [5.392, 1.674, 18.715], [5.326, 7.133, 18.81], [0.085, 9.578, 17.456], [7.041, 4.539, 17.657], [10.496, 9.119, 15.345], [0.118, 6.707, 22.881], [3.618, 1.457, 22.887], [1.868, 4.21, 21.123], [7.117, 9.608, 17.525], [1.724, 8.121, 15.072], [8.869, 9.465, 21.121], [1.869, 1.484, 20.933], [8.87, 6.736, 20.927], [8.867, 2.744, 22.508], [0.118, 9.148, 22.939], [9.054, 1.665, 18.847], [7.114, 3.895, 22.934], [5.364, 1.482, 20.927], [7.118, 1.455, 22.878], [8.933, 6.916, 18.796], [1.802, 6.805, 18.766], [5.367, 6.733, 20.93], [3.44, 2.794, 18.632], [5.365, 2.745, 22.508], [8.866, 4.214, 21.12], [8.873, 1.485, 20.925], [0.117, 5.33, 21.413], [1.87, 6.732, 20.93], [7.117, 0.079, 21.412], [0.133, 0.253, 19.327], [3.617, 3.898, 22.941], [0.848, 3.595, 14.098], [7.116, 5.33, 21.413], [3.617, 0.08, 21.419], [0.059, 5.669, 19.296], [5.526, 0.465, 17.166], [5.384, 5.73, 17.275], [7.148, 8.141, 19.045], [3.713, 0.394, 19.247], [1.87, 9.459, 21.121], [8.868, 7.997, 22.51], [7.057, 0.355, 19.246], [3.617, 6.705, 22.885], [0.118, 1.456, 22.885], [5.365, 4.212, 21.119], [3.547, 8.042, 18.897], [7.118, 9.146, 22.938], [5.525, 3.192, 17.222], [3.355, 3.901, 15.61], [8.446, 5.779, 16.948], [8.917, 0.378, 17.323], [7.441, 9.484, 15.189], [2.726, 6.449, 14.283], [4.877, 2.488, 14.698], [3.331, 9.185, 15.116], [4.846, 7.41, 14.976], [6.462, 0.59, 13.07], [2.008, 5.432, 17.212], [8.966, 7.458, 15.293], [0.136, 8.127, 18.91], [7.121, 5.023, 12.041], [3.266, 5.973, 12.071], [3.656, 9.608, 17.285], [8.786, 8.228, 11.328], [7.557, 0.225, 9.098]]}, "structure_after_r2SCAN": {"cell_angstrom": [10.5, 10.5, 28.0], "elements": "O O O O O O O O O Si O O Si Si O Si Si Si O O O O O O O Si O O O O O Si O O O O O O O O O O Si Si Si O Si O O O Si O O O Si Si O O Si Si Si O Si O Si Si O O Si O Si Si O Hf O O Hf Hf Hf O O Hf Hf O O O O Hf O O O O Hf Hf Hf Hf Hf O O O O Hf Hf O O O Hf O Hf O O O Hf Hf O O Hf O O Hf O Hf O O O Hf Hf O O O O O O Hf O O O O O O O O O O O O Na O Na O O Tb O Na Na Tb Na Na", "tags": "01101110110101000101001000100111001000011100110111111101000100000100111121112212122111121122111111222112222212221121222222121221111122122212111111111111111111", "positions_angstrom": [[2.528, 2.356, 7.597], [2.497, 8.253, 10.804], [9.673, 0.342, 10.267], [9.384, 2.866, 5.324], [2.548, 2.868, 12.063], [0.182, 4.043, 11.663], [9.007, 10.161, 12.62], [5.701, 1.542, 7.983], [3.925, 2.39, 9.89], [1.485, 7.57, 9.762], [9.777, 0.232, 5.594], [1.14, 6.123, 10.408], [1.121, 2.605, 8.371], [9.558, 0.934, 11.787], [4.651, 5.591, 5.055], [5.046, 5.304, 8.209], [5.757, 1.38, 6.37], [0.109, 9.927, 9.235], [10.267, 6.33, 7.41], [6.381, 1.728, 10.423], [6.161, 8.542, 7.712], [0.676, 4.146, 8.215], [5.734, 6.433, 12.266], [8.3, 8.687, 6.043], [2.06, 7.514, 8.195], [2.782, 2.344, 5.979], [2.994, 0.368, 11.206], [6.246, 7.569, 5.269], [6.214, 5.723, 7.177], [0.074, 8.39, 9.871], [1.547, 10.311, 8.847], [10.268, 5.485, 11.069], [2.756, 3.814, 5.291], [6.211, 10.37, 5.895], [6.124, 3.265, 12.619], [10.495, 1.789, 7.53], [9.468, 9.701, 8.049], [2.093, 6.323, 5.886], [4.251, 1.66, 5.757], [4.387, 9.326, 9.372], [1.345, 2.23, 9.909], [6.548, 8.16, 10.312], [6.706, 8.83, 6.215], [8.045, 3.649, 5.911], [3.588, 9.43, 10.799], [8.449, 2.113, 11.818], [3.29, 5.213, 5.873], [7.103, 8.539, 12.823], [0.408, 1.515, 12.39], [4.798, 6.645, 9.089], [2.683, 1.885, 10.763], [5.638, 4.036, 9.048], [4.674, 8.982, 11.908], [9.432, 6.335, 12.128], [1.117, 7.121, 6.924], [6.828, 2.002, 12.03], [1.428, 1.684, 5.33], [7.371, 4.934, 5.083], [9.78, 4.975, 8.176], [0.994, 3.026, 12.63], [6.162, 5.963, 5.572], [6.855, 2.518, 5.934], [9.676, 9.382, 6.478], [8.59, 4.231, 7.351], [10.389, 1.69, 5.898], [5.453, 8.139, 9.094], [3.717, 4.89, 7.404], [0.492, 8.458, 6.233], [5.914, 7.936, 11.889], [9.299, 5.23, 9.708], [5.4, 2.445, 9.329], [7.613, 9.947, 13.481], [4.25, 9.146, 22.501], [4.407, 4.344, 17.116], [0.856, 2.686, 17.98], [4.311, 5.535, 18.841], [2.502, 2.746, 22.07], [2.502, 7.995, 22.068], [2.138, 4.83, 15.055], [7.753, 6.705, 22.437], [8.226, 2.933, 18.156], [4.251, 5.331, 20.97], [6.002, 7.994, 22.069], [2.344, 0.328, 16.783], [0.826, 6.374, 14.757], [9.446, 8.313, 16.765], [7.726, 5.574, 18.827], [0.755, 0.081, 20.97], [2.357, 8.073, 16.608], [6.176, 8.323, 16.731], [0.749, 3.896, 22.494], [6.0, 9.461, 20.681], [2.432, 1.545, 18.377], [5.97, 1.624, 18.3], [5.954, 7.093, 18.372], [0.702, 9.556, 16.97], [7.659, 4.54, 17.173], [11.127, 9.034, 14.84], [0.752, 6.707, 22.437], [4.253, 1.456, 22.443], [2.502, 4.21, 20.679], [7.742, 9.597, 17.123], [2.344, 7.944, 14.642], [9.504, 9.465, 20.677], [2.504, 1.483, 20.489], [9.505, 6.736, 20.483], [9.502, 2.744, 22.063], [0.752, 9.148, 22.494], [9.716, 1.663, 18.394], [7.749, 3.894, 22.49], [5.998, 1.482, 20.483], [7.753, 1.455, 22.434], [9.547, 6.922, 18.352], [2.4, 6.833, 18.371], [6.002, 6.733, 20.485], [4.065, 2.77, 18.267], [6.0, 2.744, 22.064], [9.501, 4.213, 20.676], [9.507, 1.485, 20.481], [0.751, 5.33, 20.968], [2.504, 6.732, 20.485], [7.752, 0.078, 20.968], [0.788, 0.243, 18.871], [4.252, 3.897, 22.496], [0.955, 3.465, 14.132], [7.751, 5.33, 20.968], [4.252, 0.079, 20.974], [0.66, 5.677, 18.85], [6.102, 0.462, 16.704], [5.96, 5.707, 16.768], [7.794, 8.128, 18.636], [4.338, 0.357, 18.795], [2.504, 9.459, 20.677], [9.503, 7.997, 22.065], [7.675, 0.383, 18.794], [4.251, 6.705, 22.44], [0.752, 1.455, 22.44], [5.999, 4.211, 20.674], [4.167, 8.015, 18.46], [7.752, 9.146, 22.494], [6.12, 3.166, 16.838], [3.78, 3.693, 15.3], [9.01, 5.79, 16.43], [9.563, 0.362, 16.886], [7.938, 9.61, 14.974], [3.267, 6.153, 14.103], [5.393, 2.08, 14.84], [3.985, 8.96, 14.669], [5.41, 7.074, 14.799], [6.633, 0.686, 13.017], [2.584, 5.381, 16.923], [9.536, 7.413, 14.806], [0.742, 8.143, 18.476], [7.462, 5.039, 12.111], [4.242, 4.728, 12.529], [4.267, 9.535, 16.828], [8.778, 8.199, 11.161], [7.625, 0.274, 9.056]]}, "notes_on_the_results": {"known_limit": "Where our DFT code holds a lanthanide's 4f shell in the core, it uses pslibrary's PAW files with an added f projector. That projector was set by agreement with VASP, so a repeat in VASP isn't wholly independent. "}, "run_times": ["melt and quench of 2 cells with the learned potential PET-MAD, 64 runs (158 atoms): 2,491 to 6,196 s each on 4 vCPUs (AMD EPYC, Intel Xeon).", "r²SCAN relaxation in our DFT code, 127 runs (158 atoms): 100 to 1,220 s each on 16 vCPUs (AMD EPYC, Intel Xeon).", "HSE06 single point in our DFT code, 4 runs (158 atoms): 748 to 918 s each on 16 vCPUs (Intel Xeon)."]}